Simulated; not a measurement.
{"formula": "Ni5CuGa3", "space_group": "P6_3/mcm", "property": "electric field gradients and quadrupole couplings", "method": {"name": "r²SCAN", "program": "our DFT code", "known_error": "In our tests on 74 crystals, 83 quadrupole couplings of various elements lay typically 10% from the measured ones, and within 25% four times in five, though small ones can be far off."}, "notes": ["The gradients are for atoms at rest. Vzz is the tensor's principal value of largest size. A coupling is the size of eQVzz/h, for the isotope's tabulated quadrupole moment Q (Stone, IAEA, INDC(NDS)-0833, 2021). A site's number counts its element's sites in the structure's order."], "caution": "Some of these results are doubtful; see the notes after them.", "values": {"sites": {"Ni1": {"Vzz_1e21_V_per_m2": -2.76, "asymmetry": 0.0, "isotope": "61Ni", "quadrupole_coupling_size_MHz": 10.8, "highest_NQR_line_MHz": 5.4}, "Ni2": {"Vzz_1e21_V_per_m2": 2.12, "asymmetry": 0.08, "isotope": "61Ni", "quadrupole_coupling_size_MHz": 8.3, "highest_NQR_line_MHz": 4.15}, "Cu": {"Vzz_1e21_V_per_m2": -1.78, "asymmetry": 0.0, "Vzz_axis": "along c (towards a neighbouring Cu)", "isotope": "63Cu", "quadrupole_coupling_size_MHz": 9.48, "highest_NQR_line_MHz": 4.74}, "Ga": {"Vzz_1e21_V_per_m2": 5.06, "asymmetry": 0.46, "isotope": "69Ga", "quadrupole_coupling_size_MHz": 20.9, "highest_NQR_line_MHz": 10.8}}}, "structure": {"cell": {"a": 6.973, "c": 4.96}, "sites": [["Ni", "4d", "1/3", "2/3", 0], ["Ni", "6g", 0.3143, 0, 0.25], ["Cu", "2b", 0, 0, 0], ["Ga", "6g", 0.646, 0, 0.25]], "relaxed_in": "r²SCAN", "starting_structure": "a calculated one from the Alexandria database"}, "ground_state": {"method": "r²SCAN", "program": "our DFT code", "energy_above_hull_meV_per_atom": 35, "magnetic_order": "none"}, "notes_on_the_results": {"notes": ["By Löwdin's projections, Cu's d orbitals hold 9.73 electrons, and dxy + dx²−y² − (dxz + dyz)/2 − dz² is +0.01, with z along the axis of Vzz. These counts move charge from anions to cations, so they compare only between sites with like neighbours, and to about 0.03 electron. A positive imbalance makes Vzz more positive, but uneven p orbitals, which aren't counted, often outweigh it.", "The gradient at Ni1 and Ni2 is less sure than the known error says. In our repeats of gradients over 0.3 × 10²¹ V/m² that passed our other checks, our DFT code's and VASP's sizes differed by over a quarter at 17 of 48 sites of Ni and 12 of 44 of Ir, against 4% of all others.", "At Ni1, Ni2 and Ga, a coarser mesh of k-points may change the gradient by up to a quarter, or by 0.04 × 10²¹ V/m² where it is small."]}, "run_times": {"this_property": ["Our DFT code, r²SCAN single point with electric field gradients (18 atoms, 1,053 k-points): 29 s on 16 vCPUs (Intel Xeon).", "Our DFT code, r²SCAN single point with electric field gradients (18 atoms, 490 k-points): 74 s on 4 vCPUs (Intel Xeon).", "Our DFT code, r²SCAN single point (18 atoms, 490 k-points): 1.8 min on 4 vCPUs (Intel Xeon).", "Together these used 20 vCPU-minutes."]}}